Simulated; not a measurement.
{"formula": "LaCuSn", "space_group": "P6_3/mmc", "property": "relaxed structure and formation energy", "method": {"name": "r²SCAN", "program": "dft", "known_error": "On alloys and other crystals with few anions or none in our tests, it missed measured formation enthalpies by 0.05 eV per atom and volumes by 1.5% on average. Its competing phases and elements may have used any of our builds. Put on one zero, their energies agreed within 0.13 meV per atom in nine of ten, but about one magnetic run in fifty ended in another state."}, "notes": ["The values with spin–orbit coupling rest on a further run, with no atom moved. All the others leave it out.", "The hull is built from a list of measured and predicted phases of these elements, in the same method. Most of those were relaxed by a learned potential and then loosely by DFT, which in a few left the potential's cell as it was.", "In our tests the cohesive energies of 22 transition metals missed by 0.4 eV per atom on average, and a compound carries its elements' errors in proportion.", "The states at the Fermi level are averaged over about 0.1 eV.", "The formation energy is relative to double hcp La, fcc Cu and grey Sn.", "r²SCAN puts grey tin, the reference for Sn, about 0.1 eV per atom too far below white tin, the metal (against the real difference in Mehl et al., arXiv:2010.07168). So a metal's formation energy can be about 0.1 eV too high for each Sn atom, as our fit to measured intermetallics also finds, with a wide scatter. That changes its energy above the hull only where elemental Sn is a competing phase."], "caution": "Some of these results are doubtful; see the notes after them.", "values": {"formation_energy_eV_per_atom": -0.668, "energy_above_hull_meV_per_atom": 0, "cohesive_energy_eV_per_atom": 4.36, "band_gap_eV": 0.0, "states_at_fermi_level_per_eV_per_atom": 0.17, "unenhanced_sommerfeld_coefficient_mJ_per_K2_per_mol_of_atoms": 0.4, "density_g_per_cm3": 7.06, "volume_Å3_per_atom": 25.18, "magnetic_order": "none", "formation_energy_with_spin_orbit_eV_per_atom": -0.67, "band_gap_with_spin_orbit_eV": 0.0, "states_at_fermi_level_with_spin_orbit_per_eV_per_atom": 0.17, "dimensions_of_bonding": 3, "is_polar": false, "nearest_neighbours_Å": {"Cu–Sn": 2.63, "La–Cu": 3.37}, "neighbours": {"La": "6 Cu at 3.37 Å and 6 Sn at 3.37 Å", "Cu": "3 Sn at 2.63 Å and 6 La at 3.37 Å", "Sn": "3 Cu at 2.63 Å and 6 La at 3.37 Å"}, "lowest_mixture_of_other_formulas": [{"formula": "La3Cu2Sn4", "space_group": "C2/m", "share_of_atoms": 0.495, "formation_energy_eV_per_atom": -0.714, "structure_is_from": "Alexandria"}, {"formula": "La4Sn3", "space_group": "I-43d", "share_of_atoms": 0.265, "formation_energy_eV_per_atom": -0.931, "structure_is_by_analogy": true}, {"formula": "LaCu13", "space_group": "Fm-3c", "share_of_atoms": 0.24, "formation_energy_eV_per_atom": -0.077, "structure_is_from": "the Materials Project"}], "energy_above_that_mixture_meV_per_atom": -50}, "structure": {"cell": {"a": 4.559, "c": 8.391}, "sites": [["La", "2a", 0, 0, 0], ["Cu", "2c", "1/3", "2/3", 0.25], ["Sn", "2d", "1/3", "2/3", 0.75]], "relaxed_in": "r²SCAN", "before_relaxation": {"source": "a calculated one from the Alexandria database", "space_group": "P6_3mc", "cell": {"a": 4.632, "c": 8.061}, "sites": [["La", "2a", 0, 0, 0], ["Cu", "2b", "1/3", "2/3", 0.2159], ["Sn", "2b", "1/3", "2/3", 0.7647]]}}, "notes_on_the_results": {"notes": ["DFT reaches this structure both by itself and after a learned potential has taken the relaxation's first steps. No distortion of lower symmetry was looked for, except any that an order of spins or orbitals brings, so the crystal may be unstable against one.", "The crystal's relaxation began in space group P6_3mc with 6 atoms in the primitive cell, and ended within 0.03 Å of the higher symmetry of space group P6_3/mmc.", "Learned potentials relaxed some other structures of this formula and put them higher, and DFT didn't calculate them, so one may still be lower. The nearest is in space group P-6m2, and is estimated to lie about 35 meV per atom higher.", "The relaxed crystal is itself among the listed phases, one from the Materials Project, and the Materials Project or the COD lists a sample in that entry's space group, which needn't be the relaxed crystal's.", "No lower state came from starting with parallel spins.", "Its electrons could fill whole bands, but these overlap the next by at least 0.82 eV."]}, "run_times": {"relaxation_and_ground_state": ["The learned potential PET-MAD, first guess at the structure, which DFT may not use (6 atoms): 13 s on 4 vCPUs (AMD EPYC).", "r²SCAN single point, 6 runs (6 atoms): from 8 s (320 k-points, light settings) to 20 s (726 k-points) on 4 vCPUs (AMD EPYC), summing to 75 s.", "r²SCAN relaxation, 2 runs (6 atoms): 14 s (144 k-points, 6 steps) and 37 s (320 k-points, 7 steps) on 4 vCPUs (AMD EPYC).", "r²SCAN single point with band energies (6 atoms, 405 k-points, bands at 147 k-points): 18 s on 4 vCPUs (AMD EPYC).", "r²SCAN single point with density of states (6 atoms, 196 k-points, 1,568-point k-mesh for the density of states): 23 s on 4 vCPUs (AMD EPYC).", "r²SCAN+SOC single point with density of states (6 atoms, 196 k-points, 1,568-point k-mesh for the density of states): 18 s on 16 vCPUs (AMD EPYC).", "Together these used 17 vCPU-minutes."]}}